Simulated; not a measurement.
{"series": "Grain boundaries in Cu (fcc): symmetric tilt about [11-2]", "what_changes": "the tilt angle, which is 0° on (1-10)", "about": "These values are gathered from the members' own records, and the series may have further members that aren't given here. A pair of members is compared in the methods that have both. The methods disagree on it if two put it in opposite orders, each by more than any stated margin, and it's otherwise too close to tell if one is within that margin. Signs are counted likewise. A percentage is null where the mean size is within the margin. Agreement between methods doesn't show that they're right.", "quantities": [{"quantity": "the boundary's energy, in J/m²", "methods_and_checks": ["DFT at 0 K in the DFT code, on the lowest form that a search with potentials found, but for any that was set aside. r²SCAN relaxed it, and PBEsol and RPBE are single points, scaled to their own bulk volumes. The parted faces keep the boundary's repeat, with no larger reconstruction, and may keep part of the boundary. This sort missed its lab check, of clean boundaries in metals. The median of three of our higher-energy boundaries stood for a polycrystal. The energies were measured hot, and ours are at 0 K. Works of separation are unchecked."], "members": [{"member": "23.1°, Σ75 (7-51)[11-2] symmetric tilt boundary", "r²SCAN": 0.715, "PBEsol": 0.738, "RPBE": 0.577}, {"member": "27.5°, Σ53 (6-41)[11-2] symmetric tilt boundary", "note": "With all its atoms free, the cleaved cell's thin grains or its second boundary changed, and r²SCAN's work of separation was 2.47 J/m². So the half of it around that boundary was held, which can leave the work a few per cent high. The grains are distorted even in their middles (an atom's neighbours lie up to 0.19 Å from their places), so the two boundaries interact. ", "r²SCAN": 0.781, "PBEsol": 0.809, "RPBE": 0.632}, {"member": "38.6°, Σ55 (9-52)[11-2] symmetric tilt boundary", "note": "The grains are distorted even in their middles (an atom's neighbours lie up to 0.14 Å from their places), so the two boundaries interact. ", "r²SCAN": 0.872, "PBEsol": 0.908, "RPBE": 0.704}, {"member": "44.4°, Σ21 (4-21)[11-2] symmetric tilt boundary", "r²SCAN": 0.874, "PBEsol": 0.911, "RPBE": 0.71}, {"member": "52.2°, Σ31 (7-32)[11-2] symmetric tilt boundary", "note": "Few or none of the search's random starts led straight to this form, so a lower one may well exist. The grains are distorted even in their middles (an atom's neighbours lie up to 0.15 Å from their places), so the two boundaries interact. ", "r²SCAN": 0.792, "PBEsol": 0.824, "RPBE": 0.646}, {"member": "63.0°, Σ11 (113)[1-10] symmetric tilt boundary", "r²SCAN": 0.348, "PBEsol": 0.361, "RPBE": 0.282}, {"member": "72.6°, Σ77 (8-23)[11-2] symmetric tilt boundary", "r²SCAN": 0.806, "PBEsol": 0.846, "RPBE": 0.658}, {"member": "78.5°, Σ15 (5-12)[11-2] symmetric tilt boundary", "r²SCAN": 0.945, "PBEsol": 0.988, "RPBE": 0.769}, {"member": "85.1°, Σ59 (7-13)[11-2] symmetric tilt boundary", "r²SCAN": 1.018, "PBEsol": 1.07, "RPBE": 0.828}, {"member": "88.8°, Σ49 (9-14)[11-2] symmetric tilt boundary", "r²SCAN": 1.033, "PBEsol": 1.084, "RPBE": 0.839}, {"member": "101.5°, Σ5 (210)[001] symmetric tilt boundary", "r²SCAN": 0.998, "PBEsol": 1.052, "RPBE": 0.813}, {"member": "117.0°, Σ33 (714)[11-2] symmetric tilt boundary", "r²SCAN": 0.901, "PBEsol": 0.942, "RPBE": 0.732}, {"member": "122.9°, Σ35 (513)[11-2] symmetric tilt boundary", "r²SCAN": 0.798, "PBEsol": 0.828, "RPBE": 0.644}, {"member": "127.8°, Σ93 (825)[11-2] symmetric tilt boundary", "r²SCAN": 0.903, "PBEsol": 0.94, "RPBE": 0.731}, {"member": "135.6°, Σ7 (321)[-111] symmetric tilt boundary", "r²SCAN": 0.951, "PBEsol": 0.993, "RPBE": 0.774}, {"member": "143.8°, Σ83 (735)[11-2] symmetric tilt boundary", "r²SCAN": 0.988, "PBEsol": 1.043, "RPBE": 0.806}, {"member": "149.6°, Σ29 (423)[11-2] symmetric tilt boundary", "r²SCAN": 0.962, "PBEsol": 1.019, "RPBE": 0.783}, {"member": "156.9°, Σ25 (534)[11-2] symmetric tilt boundary", "r²SCAN": 0.879, "PBEsol": 0.924, "RPBE": 0.715}, {"member": "161.4°, Σ77 (645)[11-2] symmetric tilt boundary", "r²SCAN": 0.801, "PBEsol": 0.841, "RPBE": 0.652}, {"member": "164.5°, Σ55 (756)[11-2] symmetric tilt boundary", "r²SCAN": 0.733, "PBEsol": 0.767, "RPBE": 0.598}, {"member": "180.0°, Σ3 (111)[1-10] symmetric tilt boundary", "r²SCAN": 0.024, "PBEsol": 0.02, "RPBE": 0.019}], "agreement": {"margin": 0.02, "all methods": {"on_each_member's_sign": {"agree": 20, "disagree": 0, "too_close_to_tell": 1}, "on_each_pair's_order": {"agree": 188, "disagree": 0, "too_close_to_tell": 22}}, "PBEsol against r²SCAN": {"on_each_member's_sign": {"agree": 20, "disagree": 0, "too_close_to_tell": 1}, "on_each_pair's_order": {"agree": 188, "disagree": 0, "too_close_to_tell": 22}, "mean_difference": 0.0374, "mean_absolute_difference_as_percent_of_the_mean_size": 4.6, "mean_absolute_difference_in_changes_between_members_as_percent_of_their_mean_size": 7.2}, "RPBE against r²SCAN": {"on_each_member's_sign": {"agree": 20, "disagree": 0, "too_close_to_tell": 1}, "on_each_pair's_order": {"agree": 188, "disagree": 0, "too_close_to_tell": 22}, "mean_difference": -0.153, "mean_absolute_difference_as_percent_of_the_mean_size": 18.7, "mean_absolute_difference_in_changes_between_members_as_percent_of_their_mean_size": 18.4}}}, {"quantity": "the work of separation, in J/m²", "methods_and_checks": ["DFT at 0 K in the DFT code, on the lowest form that a search with potentials found, but for any that was set aside. r²SCAN relaxed it, and PBEsol and RPBE are single points, scaled to their own bulk volumes. The parted faces keep the boundary's repeat, with no larger reconstruction, and may keep part of the boundary. This sort missed its lab check, of clean boundaries in metals. The median of three of our higher-energy boundaries stood for a polycrystal. The energies were measured hot, and ours are at 0 K. Works of separation are unchecked."], "members": [{"member": "23.1°, Σ75 (7-51)[11-2] symmetric tilt boundary", "r²SCAN": 3.1, "PBEsol": 3.27, "RPBE": 2.19}, {"member": "27.5°, Σ53 (6-41)[11-2] symmetric tilt boundary", "note": "With all its atoms free, the cleaved cell's thin grains or its second boundary changed, and r²SCAN's work of separation was 2.47 J/m². So the half of it around that boundary was held, which can leave the work a few per cent high. The grains are distorted even in their middles (an atom's neighbours lie up to 0.19 Å from their places), so the two boundaries interact. ", "r²SCAN": 3.1, "PBEsol": 3.27, "RPBE": 2.19}, {"member": "38.6°, Σ55 (9-52)[11-2] symmetric tilt boundary", "note": "The grains are distorted even in their middles (an atom's neighbours lie up to 0.14 Å from their places), so the two boundaries interact. ", "r²SCAN": 2.95, "PBEsol": 3.11, "RPBE": 2.07}, {"member": "44.4°, Σ21 (4-21)[11-2] symmetric tilt boundary", "r²SCAN": 2.93, "PBEsol": 3.08, "RPBE": 2.04}, {"member": "52.2°, Σ31 (7-32)[11-2] symmetric tilt boundary", "note": "Few or none of the search's random starts led straight to this form, so a lower one may well exist. The grains are distorted even in their middles (an atom's neighbours lie up to 0.15 Å from their places), so the two boundaries interact. ", "r²SCAN": 2.98, "PBEsol": 3.15, "RPBE": 2.08}, {"member": "63.0°, Σ11 (113)[1-10] symmetric tilt boundary", "r²SCAN": 3.36, "PBEsol": 3.52, "RPBE": 2.4}, {"member": "72.6°, Σ77 (8-23)[11-2] symmetric tilt boundary", "r²SCAN": 2.96, "PBEsol": 3.11, "RPBE": 2.08}, {"member": "78.5°, Σ15 (5-12)[11-2] symmetric tilt boundary", "r²SCAN": 2.85, "PBEsol": 3.0, "RPBE": 1.98}, {"member": "85.1°, Σ59 (7-13)[11-2] symmetric tilt boundary", "r²SCAN": 2.79, "PBEsol": 2.93, "RPBE": 1.93}, {"member": "88.8°, Σ49 (9-14)[11-2] symmetric tilt boundary", "r²SCAN": 2.82, "PBEsol": 2.96, "RPBE": 1.96}, {"member": "101.5°, Σ5 (210)[001] symmetric tilt boundary", "r²SCAN": 2.86, "PBEsol": 3.0, "RPBE": 1.99}, {"member": "117.0°, Σ33 (714)[11-2] symmetric tilt boundary", "r²SCAN": 2.94, "PBEsol": 3.1, "RPBE": 2.06}, {"member": "122.9°, Σ35 (513)[11-2] symmetric tilt boundary", "r²SCAN": 3.01, "PBEsol": 3.18, "RPBE": 2.12}, {"member": "127.8°, Σ93 (825)[11-2] symmetric tilt boundary", "r²SCAN": 2.9, "PBEsol": 3.05, "RPBE": 2.02}, {"member": "135.6°, Σ7 (321)[-111] symmetric tilt boundary", "r²SCAN": 2.79, "PBEsol": 2.94, "RPBE": 1.94}, {"member": "143.8°, Σ83 (735)[11-2] symmetric tilt boundary", "r²SCAN": 2.69, "PBEsol": 2.82, "RPBE": 1.85}, {"member": "149.6°, Σ29 (423)[11-2] symmetric tilt boundary", "r²SCAN": 2.62, "PBEsol": 2.74, "RPBE": 1.79}, {"member": "156.9°, Σ25 (534)[11-2] symmetric tilt boundary", "r²SCAN": 2.63, "PBEsol": 2.76, "RPBE": 1.81}, {"member": "161.4°, Σ77 (645)[11-2] symmetric tilt boundary", "r²SCAN": 2.65, "PBEsol": 2.78, "RPBE": 1.83}, {"member": "164.5°, Σ55 (756)[11-2] symmetric tilt boundary", "r²SCAN": 2.69, "PBEsol": 2.82, "RPBE": 1.86}, {"member": "180.0°, Σ3 (111)[1-10] symmetric tilt boundary", "r²SCAN": 3.15, "PBEsol": 3.3, "RPBE": 2.25}], "agreement": {"margin": 0.04, "all methods": {"on_each_member's_sign": {"agree": 21, "disagree": 0}, "on_each_pair's_order": {"agree": 177, "disagree": 0, "too_close_to_tell": 33}}, "PBEsol against r²SCAN": {"on_each_member's_sign": {"agree": 21, "disagree": 0}, "on_each_pair's_order": {"agree": 182, "disagree": 0, "too_close_to_tell": 28}, "mean_difference": 0.149, "mean_absolute_difference_as_percent_of_the_mean_size": 5.1, "mean_absolute_difference_in_changes_between_members_as_percent_of_their_mean_size": 8.1}, "RPBE against r²SCAN": {"on_each_member's_sign": {"agree": 21, "disagree": 0}, "on_each_pair's_order": {"agree": 179, "disagree": 0, "too_close_to_tell": 31}, "mean_difference": -0.873, "mean_absolute_difference_as_percent_of_the_mean_size": 30.2, "mean_absolute_difference_in_changes_between_members_as_percent_of_their_mean_size": 18.1}}}, {"quantity": "the excess volume, in Å³/Å²", "methods_and_checks": ["DFT at 0 K in the DFT code, on the lowest form that a search with potentials found, but for any that was set aside. r²SCAN relaxed it, and PBEsol and RPBE are single points, scaled to their own bulk volumes. The parted faces keep the boundary's repeat, with no larger reconstruction, and may keep part of the boundary. This sort missed its lab check, of clean boundaries in metals. The median of three of our higher-energy boundaries stood for a polycrystal. The energies were measured hot, and ours are at 0 K. Works of separation are unchecked."], "members": [{"member": "23.1°, Σ75 (7-51)[11-2] symmetric tilt boundary", "r²SCAN": 0.24}, {"member": "27.5°, Σ53 (6-41)[11-2] symmetric tilt boundary", "note": "With all its atoms free, the cleaved cell's thin grains or its second boundary changed, and r²SCAN's work of separation was 2.47 J/m². So the half of it around that boundary was held, which can leave the work a few per cent high. The grains are distorted even in their middles (an atom's neighbours lie up to 0.19 Å from their places), so the two boundaries interact. ", "r²SCAN": 0.27}, {"member": "38.6°, Σ55 (9-52)[11-2] symmetric tilt boundary", "note": "The grains are distorted even in their middles (an atom's neighbours lie up to 0.14 Å from their places), so the two boundaries interact. ", "r²SCAN": 0.29}, {"member": "44.4°, Σ21 (4-21)[11-2] symmetric tilt boundary", "r²SCAN": 0.24}, {"member": "52.2°, Σ31 (7-32)[11-2] symmetric tilt boundary", "note": "Few or none of the search's random starts led straight to this form, so a lower one may well exist. The grains are distorted even in their middles (an atom's neighbours lie up to 0.15 Å from their places), so the two boundaries interact. ", "r²SCAN": 0.14}, {"member": "63.0°, Σ11 (113)[1-10] symmetric tilt boundary", "r²SCAN": 0.14}, {"member": "72.6°, Σ77 (8-23)[11-2] symmetric tilt boundary", "r²SCAN": 0.17}, {"member": "78.5°, Σ15 (5-12)[11-2] symmetric tilt boundary", "r²SCAN": 0.31}, {"member": "85.1°, Σ59 (7-13)[11-2] symmetric tilt boundary", "r²SCAN": 0.34}, {"member": "88.8°, Σ49 (9-14)[11-2] symmetric tilt boundary", "r²SCAN": 0.3}, {"member": "101.5°, Σ5 (210)[001] symmetric tilt boundary", "r²SCAN": 0.35}, {"member": "117.0°, Σ33 (714)[11-2] symmetric tilt boundary", "r²SCAN": 0.29}, {"member": "122.9°, Σ35 (513)[11-2] symmetric tilt boundary", "r²SCAN": 0.25}, {"member": "127.8°, Σ93 (825)[11-2] symmetric tilt boundary", "r²SCAN": 0.25}, {"member": "135.6°, Σ7 (321)[-111] symmetric tilt boundary", "r²SCAN": 0.25}, {"member": "143.8°, Σ83 (735)[11-2] symmetric tilt boundary", "r²SCAN": 0.28}, {"member": "149.6°, Σ29 (423)[11-2] symmetric tilt boundary", "r²SCAN": 0.26}, {"member": "156.9°, Σ25 (534)[11-2] symmetric tilt boundary", "r²SCAN": 0.25}, {"member": "161.4°, Σ77 (645)[11-2] symmetric tilt boundary", "r²SCAN": 0.23}, {"member": "164.5°, Σ55 (756)[11-2] symmetric tilt boundary", "r²SCAN": 0.2}, {"member": "180.0°, Σ3 (111)[1-10] symmetric tilt boundary", "r²SCAN": 0.0}]}]}